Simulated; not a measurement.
{"formula": "ScPd5Zn2", "space_group": "I4/mmm", "property": "relaxed structure and formation energy", "method": {"name": "r²SCAN", "program": "dft", "known_error": "On alloys and other crystals with few anions or none in our tests, it missed measured formation enthalpies by 0.05 eV per atom and volumes by 1.5% on average. Its competing phases and elements may have used any of our builds. Put on one zero, their energies agreed within 0.13 meV per atom in nine of ten, but about one magnetic run in fifty ended in another state."}, "notes": ["A learned potential took the relaxation's first steps, and DFT finished it. No distortion of lower symmetry was looked for, except any that an order of spins or orbitals brings, so the crystal may be unstable against one.", "The hull is built from a list of measured and predicted phases of these elements, in the same method. Most of those were relaxed by a learned potential and then loosely by DFT, which in a few left the potential's cell as it was.", "In our tests the cohesive energies of 22 transition metals missed by 0.4 eV per atom on average, and a compound carries its elements' errors in proportion.", "The states at the Fermi level are averaged over about 0.1 eV.", "A label such as Pd1 counts that element's sites, in the structure's order.", "The formation energy is relative to hcp Sc (ferromagnetic in r²SCAN, unlike the real metal; the moments lower that metal by about 40 meV per Sc atom), fcc Pd (ferromagnetic in r²SCAN, unlike the real metal; the moments lower that metal by about 10 meV per Pd atom) and hcp Zn.", "Our list of phases has no other structure of this formula, so none was compared."], "values": {"formation_energy_eV_per_atom": -0.724, "energy_above_hull_meV_per_atom": 7, "cohesive_energy_eV_per_atom": 4.16, "band_gap_eV": 0.0, "states_at_fermi_level_per_eV_per_atom": 0.37, "unenhanced_sommerfeld_coefficient_mJ_per_K2_per_mol_of_atoms": 0.87, "density_g_per_cm3": 9.89, "volume_Å3_per_atom": 14.86, "magnetic_order": "none", "dimensions_of_bonding": 3, "is_polar": false, "nearest_neighbours_Å": {"Pd–Zn": 2.59, "Pd–Pd": 2.83, "Sc–Pd": 2.83}, "neighbours": {"Sc": "12 Pd (8 at 2.83 and 4 at 2.87 Å) [cuboctahedron]", "Pd1": "8 Pd at 2.83 Å and 4 Sc at 2.87 Å [cuboctahedron]", "Pd2": "4 Zn (2 at 2.59 and 2 at 2.62 Å), 2 Sc at 2.83 Å and 6 Pd (2 at 2.83 and 4 at 2.87 Å)", "Zn": "8 Pd (4 at 2.59 and 4 at 2.62 Å) and 4 Zn at 2.87 Å [cuboctahedron]"}, "shortest_distances_of_other_pairs_Å": {"Sc–Zn": 3.62}, "lowest_mixture_of_other_formulas": [{"formula": "ScPd3", "space_group": "Pm-3m", "share_of_atoms": 0.5, "formation_energy_eV_per_atom": -0.867, "structure_is_from": "the Materials Project"}, {"formula": "PdZn", "space_group": "P4/mmm", "share_of_atoms": 0.5, "formation_energy_eV_per_atom": -0.596, "structure_is_from": "the Materials Project"}], "energy_above_that_mixture_meV_per_atom": 7}, "structure": {"cell": {"a": 4.063, "c": 14.408}, "sites": [["Sc", "2a", 0, 0, 0], ["Pd", "2b", 0, 0, 0.5], ["Pd", "8g", 0, 0.5, 0.1364], ["Zn", "4e", 0, 0, 0.2516]], "relaxed_in": "r²SCAN", "before_relaxation": {"source": "a calculated one from the Alexandria database", "space_group": "I4/mmm", "cell": {"a": 4.082, "c": 14.717}, "sites": [["Sc", "2a", 0, 0, 0], ["Pd", "2b", 0, 0, 0.5], ["Pd", "8g", 0, 0.5, 0.1354], ["Zn", "4e", 0, 0, 0.2514]]}}, "notes_on_the_results": {"notes": ["No lower state came from starting with parallel spins."]}, "run_times": {"relaxation_and_ground_state": ["The learned potential PET-MAD, first guess at the structure, which DFT may not use (8 atoms): 20 s on 4 vCPUs (AMD EPYC).", "r²SCAN single point, 5 runs (8 atoms): from 7 s (288 k-points, light settings) to 17 s (800 k-points) on 4 vCPUs (AMD EPYC), summing to 56 s.", "r²SCAN relaxation (8 atoms, 400 k-points, 6 steps): 17 s on 4 vCPUs (AMD EPYC).", "r²SCAN single point with band energies (8 atoms, 400 k-points, bands at 172 k-points): 17 s on 4 vCPUs (AMD EPYC).", "Together these used 7.3 vCPU-minutes."]}}